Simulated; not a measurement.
{"formula": "GdMgAu", "space_group": "P-62m", "property": "Mössbauer parameters", "of": {"nucleus": "197Au"}, "method": {"name": "r²SCAN", "program": "dft", "known_error": "Those of linear gold(I) were 11 to 38% too small, and those of square-planar gold(III) up to 1.9 mm/s off, most of all where the measured one is near zero. These runs use the DFT code's usual PAW data, as the ground state did."}, "notes": ["The hyperfine field rests on the calculated magnetic order, leaves out its orbital and dipolar parts, which can be as large, and isn't given as a value. It has hardly been tested at this nucleus, and may be several times off.", "Spin–orbit coupling is left out, which can move the gradients at and beside Gd and Au. In our tests it moved some heavy elements' by next to nothing, and Bi's in Bi₂Se₃ by over half.", "The gradients are those of the magnetic state, whose order, uneven filling of the orbitals or slight distortion can give a site a gradient or an asymmetry that the structure's symmetry forbids.", "A range runs over a site's atoms, which the magnetic state makes differ.", "The line was fitted to shifts from −1.47 to +2.45 mm/s, so one outside that range may be further off.", "The remaining notes are on the crystal's structure and ground state.", "r²SCAN can choose the wrong magnetic order in a metal."], "caution": "Some of these results are doubtful; see the notes after them.", "structure": {"cell": {"a": 7.561, "c": 4.193}, "sites": [["Gd", "3f", 0.413, 0, 0], ["Mg", "3g", 0.7575, 0, 0.5], ["Au", "1a", 0, 0, 0], ["Au", "2d", "1/3", "2/3", 0.5]], "relaxed_in": "r²SCAN", "starting_structure": "a measured one from the Crystallography Open Database"}, "values": {"sites": {"Au1": {"isomer_shift_mm_per_s": null, "quadrupole_splitting_mm_per_s": -0.41, "Vzz_1e21_V_per_m2": -3.51, "asymmetry": 0.78, "Vzz_axis": "at right angles to c", "contact_hyperfine_field_T": null}, "Au2": {"isomer_shift_mm_per_s": null, "quadrupole_splitting_mm_per_s": {"from": 1.72, "to": 1.85}, "Vzz_1e21_V_per_m2": {"from": 16.1, "to": 17.4}, "asymmetry": {"from": 0.16, "to": 0.23}, "Vzz_axis": "along c", "contact_hyperfine_field_T": null}}}, "ground_state": {"method": "r²SCAN", "program": "dft", "energy_above_hull_meV_per_atom": 0, "magnetic_order": "antiferromagnetic", "kind_of_order_is_decided_in_this_method": false}, "notes_on_the_results": {"notes": ["The parameters are for atoms at rest. Velocities are for the γ ray of 77.3 keV. The splitting has the sign of eQVzz, for the ground level's tabulated quadrupole moment Q of +547 mb (Stone, IAEA, INDC(NDS)-0833, 2021). A site's number counts its element's sites in the structure's order.", "At Au1 the isomer shift comes out as +6.08 mm/s.", "At Au1, a coarser mesh of k-points changes the quadrupole splitting by 0.03 mm/s.", "At Au1 the calculation gives a contact hyperfine field of size 1.6 T.", "At Au2 the isomer shift comes out as +6.54 to +6.57 mm/s.", "At Au2 the calculation gives a contact hyperfine field of zero.", "By Löwdin's projections in the DFT code, Au1's d orbitals hold 9.71 electrons, and dxy + dx²−y² − (dxz + dyz)/2 − dz² is +0.02, with z along the axis of Vzz; Au2's d orbitals hold 9.61 electrons, and dxy + dx²−y² − (dxz + dyz)/2 − dz² is +0.03, with z along the axis of Vzz. These counts move charge from anions to cations, so they compare only between sites with like neighbours, and to about 0.03 electron. A positive imbalance makes Vzz more positive, but uneven p orbitals, which aren't counted, often outweigh it.", "The isomer shift is against a source in Pt, from the density at the nucleus by a straight line that is fitted to the measured shifts of 12 sites. It misses those by nearly a fifth of their range, so the shift isn't given as a value.", "The remaining notes are on the crystal's structure and ground state.", "The magnetic order is undecided, since the lowest states are too close to rank with confidence.", "A non-collinear magnetic order, of which none was calculated, is likely to be lower.", "In its magnetic order, a distortion strains the crystal by up to 0.3% and shifts atoms by up to 0.02 Å, which is averaged out in the structure that is given."]}, "run_times": {"this_property": ["r²SCAN single point with electric field gradients (18 atoms, 480 k-points, spin-polarised): 7.0 min on 16 vCPUs (Intel Xeon).", "r²SCAN single point with electric field gradients on a coarser k-mesh as a check (18 atoms, 240 k-points, spin-polarised): 6.6 min on 16 vCPUs (Intel Xeon).", "r²SCAN single point (18 atoms, 288 k-points, spin-polarised): 4.3 min on 16 vCPUs (AMD EPYC).", "Together these used 4.8 vCPU-hours."]}}